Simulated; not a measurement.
{"formula": "InSbSe", "space_group": "Pm", "property": "self-trapping of a carrier as a small polaron", "of": {"carrier": "electron"}, "method": {"name": "r²SCAN+rVV10 supercell at one k-point, searched from several distortions in PBEsol, with the carrier's self-interaction avoided by taking its energy from an orbital of the distorted, neutral cell and its forces from a run with a twentieth of it", "program": "VASP 6.6.1, with our DFT code for the permittivities", "known_error": "In 34 cases in oxides and halides, of which only three were free holes, it agreed with measurement on whether a carrier traps itself."}, "notes": ["A starting distortion around a single atom was calculated for In, and for no other element.", "Only a few of the crystal's bonds and sites were distorted, so a trap elsewhere isn't ruled out.", "The values leave out spin–orbit coupling.", "The remaining notes are on the crystal's structure and ground state.", "Without spin–orbit coupling, a narrow gap in r²SCAN+rVV10 of a compound of Sb, Te, Hg or Tl can be too wide as well as too narrow."], "structure": {"cell": {"a": 6.799, "b": 4.072, "c": 7.56, "beta": 106.9}, "sites": [["In", "1a", 0, 0, 0], ["In", "1b", 0.4662, 0.5, 0.0224], ["Sb", "1a", 0.2002, 0, 0.3854], ["Sb", "1b", 0.4986, 0.5, 0.401], ["Se", "1a", 0.5966, 0, 0.864], ["Se", "1b", 0.0806, 0.5, 0.8069]], "relaxed_in": "r²SCAN+rVV10", "starting_structure": "a calculated one from the Alexandria database"}, "values": {"trapping_energy_eV": 0.0}, "ground_state": {"method": "r²SCAN+rVV10", "program": "our DFT code", "energy_above_hull_meV_per_atom": 29, "magnetic_order": "none"}, "notes_on_the_results": {"notes": ["The supercell has 48 atoms, and its images lie 11.8 Å apart. In that cell, at one mean-value k-point, away from Γ, VASP relaxed five starting distortions with PBEsol, in which none bound the electron, and then the likeliest of them with r²SCAN+rVV10. In r²SCAN+rVV10, at that k-point, the undistorted cell's lowest empty orbital is 72% on Sb, 15% on Se and 13% on In, counting only what lies within spheres about the atoms, which would miss much of it if it is s-like.", "No self-trapped electron was found. From the likeliest starting structure it spread too far to count as localised in both functionals, even when the forces that it exerts on the atoms were artificially increased. So the trapping energy is given as 0. A large polaron, wider than the cell, isn't ruled out."]}, "run_times": {"this_property": ["Our DFT code, r²SCAN single point, 2 runs (6 atoms): 9 s (50 k-points) and 12 s (200 k-points) on 4 vCPUs (AMD EPYC).", "Our DFT code, r²SCAN single point with band energies, 2 runs (6 atoms, 50 k-points): 8 s (bands at 32 k-points) and 22 s (bands at 103 k-points) on 4 vCPUs (AMD EPYC).", "Our DFT code, r²SCAN DFPT Γ-point phonons, permittivity and Born charges with their ground state (6 atoms, 120 k-points, further k-points of its own for the field's response): 2.1 min on 16 vCPUs (AMD EPYC)."]}}